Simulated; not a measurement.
{"formula": "Ag6Zn5In", "space_group": "Cmmm", "property": "plasma frequency and Fermi velocity", "method": {"name": "r²SCAN", "program": "The DFT code and BoltzTraP2 26.3.1", "known_error": "In our tests on 28 metals, its plasma frequencies missed the measured ones by 13% in the median and were mostly too high, most of all in the magnets Fe and FeSn, at 1.7 and 2.6 times the measured."}, "notes": ["BoltzTraP2 interpolated the bands from 3060 irreducible k-points. The sums over the Fermi surface are at 300 K, without spin–orbit coupling. The plasma frequency is Drude's, unscreened. All electrons are taken to have one mean free path λ, which isn't calculated. Correlations that make electrons heavier are left out."], "values": {"plasma_frequency_eV": 8.06, "rms_fermi_velocity_1e5_m_per_s": 13.2, "resistivity_times_mean_free_path_1e-16_ohm_m2": 10.4, "lowest_plasma_frequency_eV": 7.53, "highest_plasma_frequency_eV": 8.42, "resistivity_times_mean_free_path_along_best_axis_1e-16_ohm_m2": 9.63, "resistivity_times_mean_free_path_along_worst_axis_1e-16_ohm_m2": 11.8}, "structure": {"cell": {"a": 4.268, "b": 12.853, "c": 7.11}, "sites": [["Ag", "4k", 0, 0, 0.229], ["Ag", "8n", 0, 0.3293, 0.2439], ["Zn", "2b", 0.5, 0, 0], ["Zn", "4i", 0, 0.1683, 0], ["Zn", "4j", 0, 0.1686, 0.5], ["In", "2c", 0.5, 0, 0.5]], "relaxed_in": "r²SCAN", "starting_structure": "a calculated one from the Alexandria database"}, "ground_state": {"method": "r²SCAN", "program": "dft", "energy_above_hull_meV_per_atom": 38, "magnetic_order": "none"}, "notes_on_the_results": {"notes": ["The plasma frequency is 8.42 eV along a, 8.19 along b and 7.53 along c, with a root mean square of 8.06. On their own k-mesh, these sums have 0.23 states per eV and atom at the Fermi level.", "The resistivity times λ is 9.63 × 10⁻¹⁶ Ω m² along a, 9.92 along b and 11.8 along c, with a harmonic mean of 10.4."]}, "run_times": {"this_property": ["r²SCAN single point with band energies, 14 runs (12 atoms, 216 k-points): from 11 s (bands at 83 k-points) to 28 s (bands at 612 k-points) on 16 vCPUs (AMD EPYC), summing to 5.2 min.", "BoltzTraP2, band interpolation and Boltzmann transport, 5 runs (12 atoms): from 13 s (8 bands, 192 irreducible k-points) to 94 s (8 bands, 3,060 irreducible k-points) on 4 vCPUs (AMD EPYC), summing to 2.5 min.", "Together these used 93 vCPU-minutes."]}}